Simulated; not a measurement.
{"formula": "Na2CdSnSe4", "space_group": "I-4", "property": "refractive index and optical absorption", "method": {"name": "r²SCAN+rVV10 by independent particles, moved to HSE06's gap, without excitons, local fields, phonons or spin–orbit coupling", "program": "dft", "known_error": "In our tests on 54 crystals with direct gaps over 1.2 eV, it missed the refractive index measured below the gap by 3% on average, while Abbe numbers were about a quarter too high, and absorption near the edge was often only half the measured."}, "notes": ["The onsets share the error of HSE06's gap. In our tests on 150 semiconductors to which it gave 1 to 4 eV, HSE06 missed the measured gap by 0.3 eV on average, and was up to about 1 eV too narrow in ionic ones.", "The remaining notes are on the crystal's structure and ground state.", "The gap in r²SCAN+rVV10 is typically 20 to 30% too narrow, by our tests."], "caution": "Some of these results are doubtful; see the notes after them.", "values": {"refractive_index_at_long_wavelengths": 2.27, "electronic_permittivity": 5.14, "refractive_index_at_589_nm": 2.47, "refractive_index_at_589_nm_by_polarisation": {"across c": 2.48, "along c": 2.45}, "birefringence_at_long_wavelengths": 0.081, "birefringence_at_589_nm": 0.029, "abbe_number": null, "onset_of_direct_absorption_at_1_per_μm_eV": 2.35, "onset_above_band_gap_eV": 0.09, "onset_of_direct_absorption_at_10_per_μm_eV": 3.14, "direct_absorption_at_589_nm_per_μm": 0, "efficiency_of_an_ideal_solar_cell_0.5_μm_thick_by_direct_absorption_percent": 14.5}, "structure": {"cell": {"a": 6.851, "c": 10.051}, "sites": [["Na", "2a", 0, 0, 0], ["Na", "2c", 0, 0.5, 0.25], ["Cd", "2b", 0, 0, 0.5], ["Sn", "2d", 0, 0.5, 0.75], ["Se", "8g", 0.2142, 0.2644, 0.6223]], "relaxed_in": "r²SCAN+rVV10", "starting_structure": "a calculated one, made by putting other elements into a structure from the Materials Project or the Crystallography Open Database and relaxing it with the learned potential PET-OMat"}, "ground_state": {"method": "r²SCAN+rVV10", "program": "dft", "energy_above_hull_meV_per_atom": 34, "magnetic_order": "none"}, "notes_on_the_results": {"notes": ["Every transition is moved up by 0.48 eV, which makes the least direct gap 2.25 eV, as in HSE06. That is also its band gap.", "The transition across r²SCAN+rVV10's least direct gap, at Γ, is allowed: its Kane energy 2|p|²/m is 2.22 eV, as a mean over polarisations (0.00 across c and 6.7 along c).", "Some polarisation reaches 1 per μm at 2.27 eV, and at 2.67 eV all of them do, a spread of 0.41 eV. By axis, it is first reached at 2.67 eV across c and 2.27 eV along c.", "Up to 9 eV, the mean ε₂, smoothed by 0.1 eV, has peaks of 4.1 at 3.5 eV, 8.4 at 5.7 eV and 6.4 at 6.9 eV.", "The mean index rises by 0.2082 from 656 to 486 nm, for an Abbe number of 7.1, which doesn't count, since the crystal absorbs at or near those wavelengths.", "Sunlight (AM1.5G) offers 9.7 mA/cm² above the band gap of 2.25 eV, of which a film 500 nm thick on a mirror, with no reflection at its front, absorbs 8.1. With only the radiative loss of a perfect absorber with that gap, a film's efficiency would be 14.5%.", "Spin–orbit coupling, which is left out, narrows the least direct gap by 0.06 eV, and may move the onsets by as much."]}, "run_times": {"this_property": ["HSE06 single point (8 atoms, 4×4×4 k-mesh): 20 s on 16 vCPUs (Intel Xeon).", "r²SCAN+rVV10 single point with independent-particle optics (8 atoms, 4×4×4 k-mesh, 100 bands, k·p interpolation between the k-points): 59 s on 4 vCPUs (Intel Xeon).", "r²SCAN+rVV10 single point with independent-particle optics (8 atoms, 4×4×4 k-mesh, 1 k-point for the optics, 16 empty bands): 33 s on 4 vCPUs (Intel Xeon).", "Together these used 11 vCPU-minutes."]}}